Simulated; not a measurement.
{"formula": "Na2Be4(B2O5)(BO3)2", "space_group": "P1", "property": "relaxed structure and ground state", "method": {"name": "rVV10", "program": "VASP 6.6.1", "in_general": "The crystal is relaxed with density functional theory in VASP, a plane-wave PAW code, using rVV10, a nonlocal van der Waals functional, with spin. DFT starts from a learned potential's guess (PET-MAD or PET-OMat) where that lies near the starting structure, and from the starting structure too where the guess goes far. A few collinear magnetic orders are tried wherever a moment survives, and the relaxation keeps the starting symmetry unless such an order lowers it. All this is at 0 K, for perfectly ordered crystals, without zero-point energy, spin–orbit coupling or a Hubbard U. VASP gives the energies, forces and stresses, and our own optimiser moves the atoms and the cell, with the stress corrected for the finite cutoff."}, "values": {"volume_Å3_per_atom": 9.76, "density_g_per_cm3": 2.44, "formation_energy_eV_per_atom": -2.649, "band_gap_eV": 4.66, "least_direct_gap_eV": 4.66, "magnetic_order": "none"}, "structure": {"cell": {"a": 8.923, "b": 12.774, "c": 15.365, "alpha": 89.97, "beta": 89.98, "gamma": 69.45}, "sites": [["Na", "1a", 0, 0, 0], ["Na", "1a", 0.0093, 0.5021, 0.6628], ["Na", "1a", 0.0194, 0.4408, 0.2015], ["Na", "1a", 0.0251, 0.9581, 0.5306], ["Na", "1a", 0.1114, 0.546, 0.9001], ["Na", "1a", 0.1192, 0.9883, 0.7611], ["Na", "1a", 0.1236, 0.4731, 0.4344], ["Na", "1a", 0.1773, 0.9177, 0.2949], ["Na", "1a", 0.4735, 0.0339, 0.7936], ["Na", "1a", 0.5231, 0.4902, 0.9352], ["Na", "1a", 0.5235, 0.9716, 0.2598], ["Na", "1a", 0.5254, 0.422, 0.4015], ["Na", "1a", 0.62, 0.0042, 0.0359], ["Na", "1a", 0.6263, 0.515, 0.6979], ["Na", "1a", 0.6415, 0.9693, 0.5081], ["Na", "1a", 0.6477, 0.4481, 0.1602], ["Be", "1a", 0.0306, 0.7994, 0.8848], ["Be", "1a", 0.0335, 0.2697, 0.0586], ["Be", "1a", 0.0418, 0.2784, 0.5491], ["Be", "1a", 0.0602, 0.7447, 0.3906], ["Be", "1a", 0.095, 0.1936, 0.8868], ["Be", "1a", 0.0991, 0.6929, 0.0529], ["Be", "1a", 0.1046, 0.1555, 0.3944], ["Be", "1a", 0.1089, 0.6636, 0.5597], ["Be", "1a", 0.2852, 0.3046, 0.8033], ["Be", "1a", 0.2971, 0.783, 0.6343], ["Be", "1a", 0.306, 0.2595, 0.3066], ["Be", "1a", 0.3096, 0.7769, 0.1435], ["Be", "1a", 0.33, 0.1867, 0.6429], ["Be", "1a", 0.3309, 0.7056, 0.8066], ["Be", "1a", 0.3321, 0.1835, 0.1345], ["Be", "1a", 0.3564, 0.6556, 0.3], ["Be", "1a", 0.5313, 0.2863, 0.0598], ["Be", "1a", 0.5365, 0.7955, 0.895], ["Be", "1a", 0.5442, 0.259, 0.553], ["Be", "1a", 0.5475, 0.7606, 0.3872], ["Be", "1a", 0.5867, 0.1967, 0.8928], ["Be", "1a", 0.6024, 0.675, 0.0497], ["Be", "1a", 0.6068, 0.6828, 0.5587], ["Be", "1a", 0.6154, 0.1516, 0.3854], ["Be", "1a", 0.7877, 0.2988, 0.809], ["Be", "1a", 0.8031, 0.7685, 0.1452], ["Be", "1a", 0.8038, 0.7911, 0.6356], ["Be", "1a", 0.8126, 0.2579, 0.3037], ["Be", "1a", 0.8255, 0.7022, 0.8029], ["Be", "1a", 0.833, 0.1707, 0.1361], ["Be", "1a", 0.8337, 0.1945, 0.6451], ["Be", "1a", 0.8518, 0.6595, 0.3102], ["B", "1a", 0.0584, 0.2451, 0.7216], ["B", "1a", 0.0687, 0.7306, 0.7224], ["B", "1a", 0.0765, 0.1998, 0.2231], ["B", "1a", 0.0795, 0.714, 0.2222], ["B", "1a", 0.2996, 0.2538, 0.972], ["B", "1a", 0.3025, 0.4881, 0.0896], ["B", "1a", 0.3081, 0.7522, 0.9738], ["B", "1a", 0.3135, 0.9923, 0.9362], ["B", "1a", 0.316, 0.4636, 0.2576], ["B", "1a", 0.3177, 0.9782, 0.1058], ["B", "1a", 0.3277, 0.9832, 0.6051], ["B", "1a", 0.3285, 0.2087, 0.4721], ["B", "1a", 0.3313, 0.7103, 0.4726], ["B", "1a", 0.3372, 0.962, 0.436], ["B", "1a", 0.3415, 0.4951, 0.7608], ["B", "1a", 0.3479, 0.4642, 0.5904], ["B", "1a", 0.5608, 0.7528, 0.7222], ["B", "1a", 0.5629, 0.2368, 0.7239], ["B", "1a", 0.5718, 0.2118, 0.2216], ["B", "1a", 0.5864, 0.6985, 0.2209], ["B", "1a", 0.7962, -0.0016, 0.848], ["B", "1a", 0.8068, 0.242, 0.973], ["B", "1a", 0.813, 0.7453, 0.973], ["B", "1a", 0.8139, 0.4777, 0.5154], ["B", "1a", 0.8169, 0.224, 0.4722], ["B", "1a", 0.8171, 0.9922, 0.6799], ["B", "1a", 0.8184, 0.4606, 0.3493], ["B", "1a", 0.8226, 0.7255, 0.4716], ["B", "1a", 0.8318, 0.9682, 0.1801], ["B", "1a", 0.836, 0.495, 0.8461], ["B", "1a", 0.84, 0.4757, 0.0145], ["B", "1a", 0.8638, 0.9527, 0.3493], ["O", "1a", 0.0009, 0.7177, 0.1447], ["O", "1a", 0.0092, 0.1824, 0.3], ["O", "1a", 0.0123, 0.6957, 0.2994], ["O", "1a", 0.1836, 0.0242, 0.4138], ["O", "1a", 0.1991, 0.5326, 0.5653], ["O", "1a", 0.2045, 0.2601, 0.7208], ["O", "1a", 0.2046, 0.564, 0.0335], ["O", "1a", 0.2096, 0.7522, 0.7213], ["O", "1a", 0.2114, 0.0644, 0.8783], ["O", "1a", 0.2145, 0.2269, 0.2222], ["O", "1a", 0.2158, 0.2694, 0.8949], ["O", "1a", 0.2259, 0.2455, 0.0493], ["O", "1a", 0.2255, 0.7302, 0.2249], ["O", "1a", 0.2266, 0.7634, 0.8954], ["O", "1a", 0.2271, 0.7613, 0.0514], ["O", "1a", 0.2409, 0.7288, 0.5483], ["O", "1a", 0.2418, 0.2299, 0.5484], ["O", "1a", 0.2443, 0.479, 0.1744], ["O", "1a", 0.2462, 0.2144, 0.3946], ["O", "1a", 0.245, 0.9158, 0.6292], ["O", "1a", 0.2539, 0.4355, 0.7936], ["O", "1a", 0.2558, 0.9829, 0.0203], ["O", "1a", 0.2598, 0.6975, 0.3953], ["O", "1a", 0.2848, 0.3901, 0.3139], ["O", "1a", 0.2988, 0.903, 0.1634], ["O", "1a", 0.3547, 0.0576, 0.6607], ["O", "1a", 0.3811, 0.5715, 0.8102], ["O", "1a", 0.3939, 0.0506, 0.1282], ["O", "1a", 0.3933, 0.9726, 0.5202], ["O", "1a", 0.4033, 0.4749, 0.6753], ["O", "1a", 0.4087, 0.5243, 0.2817], ["O", "1a", 0.4418, 0.8922, 0.3778], ["O", "1a", 0.4466, 0.3879, 0.535], ["O", "1a", 0.4538, 0.4191, 0.0668], ["O", "1a", 0.4603, 0.2409, 0.9737], ["O", "1a", 0.4656, 0.9272, 0.9131], ["O", "1a", 0.4712, 0.7289, 0.9711], ["O", "1a", 0.4798, 0.7564, 0.7995], ["O", "1a", 0.4847, 0.2312, 0.8013], ["O", "1a", 0.4867, 0.7081, 0.4735], ["O", "1a", 0.4887, 0.2228, 0.1448], ["O", "1a", 0.4931, 0.1851, 0.4728], ["O", "1a", 0.4971, 0.2164, 0.6472], ["O", "1a", 0.4962, 0.7267, 0.6467], ["O", "1a", 0.5045, 0.189, 0.2969], ["O", "1a", 0.5068, 0.6982, 0.1439], ["O", "1a", 0.512, 0.6962, 0.2994], ["O", "1a", 0.6883, 0.544, 0.035], ["O", "1a", 0.6899, 0.0654, 0.9063], ["O", "1a", 0.7031, 0.2601, 0.7235], ["O", "1a", 0.7063, 0.7684, 0.7212], ["O", "1a", 0.7194, 0.2242, 0.2218], ["O", "1a", 0.7182, 0.2614, 0.8976], ["O", "1a", 0.7198, 0.0211, 0.3816], ["O", "1a", 0.7218, 0.5553, 0.5724], ["O", "1a", 0.7303, 0.2446, 0.0516], ["O", "1a", 0.7318, 0.7555, 0.5467], ["O", "1a", 0.7345, 0.2287, 0.3942], ["O", "1a", 0.7334, 0.7505, 0.8952], ["O", "1a", 0.739, 0.2263, 0.5497], ["O", "1a", 0.7369, 0.7406, 0.0502], ["O", "1a", 0.7401, 0.7009, 0.2212], ["O", "1a", 0.7419, -0.0003, 0.7618], ["O", "1a", 0.7442, 0.7302, 0.3936], ["O", "1a", 0.7439, 0.9015, 0.1627], ["O", "1a", 0.7502, 0.4658, 0.4329], ["O", "1a", 0.752, 0.4301, 0.8188], ["O", "1a", 0.7942, 0.3877, 0.2903], ["O", "1a", 0.8067, 0.9147, 0.6216], ["O", "1a", 0.8467, 0.0431, 0.12], ["O", "1a", 0.8644, 0.5702, 0.7908], ["O", "1a", 0.8983, 0.062, 0.6601], ["O", "1a", 0.902, 0.4844, 0.9309], ["O", "1a", 0.9044, 0.5274, 0.3284], ["O", "1a", 0.9065, 0.9616, 0.2616], ["O", "1a", 0.9298, 0.3989, 0.073], ["O", "1a", 0.9489, 0.9314, 0.8706], ["O", "1a", 0.9673, 0.411, 0.5359], ["O", "1a", 0.9684, 0.7458, 0.9719], ["O", "1a", 0.9707, 0.218, 0.9719], ["O", "1a", 0.9751, 0.2146, 0.472], ["O", "1a", 0.9779, 0.8779, 0.4], ["O", "1a", 0.9819, 0.2432, 0.6442], ["O", "1a", 0.9862, 0.2323, 0.7987], ["O", "1a", 0.9884, 0.6906, 0.4732], ["O", "1a", 0.9937, 0.7301, 0.8009], ["O", "1a", 0.999, 0.709, 0.6475], ["O", "1a", 1.0019, 0.1974, 0.1446]], "relaxed_in": "rVV10", "starting_structure": "a measured one from the Crystallography Open Database", "before_relaxation": {"space_group": "P1", "cell": {"a": 8.844, "b": 12.735, "c": 15.25, "alpha": 89.93, "beta": 89.99, "gamma": 69.72}, "sites": [["Na", "1a", 0, 0, 0], ["Na", "1a", 0.0025, 0.5098, 0.6592], ["Na", "1a", 0.0174, 0.4469, 0.1992], ["Na", "1a", 0.0224, 0.9625, 0.5289], ["Na", "1a", 0.1113, 0.5504, 0.8976], ["Na", "1a", 0.1203, 0.9934, 0.7582], ["Na", "1a", 0.124, 0.4772, 0.4324], ["Na", "1a", 0.1764, 0.9208, 0.2933], ["Na", "1a", 0.472, 0.0388, 0.7917], ["Na", "1a", 0.5167, 0.4963, 0.934], ["Na", "1a", 0.5195, 0.9737, 0.256], ["Na", "1a", 0.5231, 0.4264, 0.3996], ["Na", "1a", 0.6191, 0.0129, 0.0351], ["Na", "1a", 0.6266, 0.5157, 0.694], ["Na", "1a", 0.6404, 0.9753, 0.5073], ["Na", "1a", 0.6527, 0.4481, 0.1559], ["Be", "1a", 0.0294, 0.8028, 0.8827], ["Be", "1a", 0.0321, 0.2748, 0.0568], ["Be", "1a", 0.0405, 0.2827, 0.5473], ["Be", "1a", 0.0571, 0.751, 0.3886], ["Be", "1a", 0.0942, 0.1981, 0.8851], ["Be", "1a", 0.1, 0.6957, 0.051], ["Be", "1a", 0.1042, 0.1602, 0.3929], ["Be", "1a", 0.1083, 0.6684, 0.5578], ["Be", "1a", 0.2859, 0.3081, 0.802], ["Be", "1a", 0.2971, 0.7875, 0.6321], ["Be", "1a", 0.3056, 0.2641, 0.3047], ["Be", "1a", 0.3092, 0.7814, 0.1414], ["Be", "1a", 0.3294, 0.1906, 0.6412], ["Be", "1a", 0.3289, 0.7095, 0.8042], ["Be", "1a", 0.3299, 0.1873, 0.1324], ["Be", "1a", 0.3536, 0.662, 0.2982], ["Be", "1a", 0.5298, 0.2902, 0.0581], ["Be", "1a", 0.5354, 0.7984, 0.8928], ["Be", "1a", 0.5425, 0.2648, 0.5514], ["Be", "1a", 0.5459, 0.7662, 0.3854], ["Be", "1a", 0.5873, 0.201, 0.8906], ["Be", "1a", 0.6022, 0.6788, 0.0479], ["Be", "1a", 0.6065, 0.6871, 0.557], ["Be", "1a", 0.6148, 0.1574, 0.3841], ["Be", "1a", 0.7879, 0.3041, 0.8077], ["Be", "1a", 0.8017, 0.7743, 0.1429], ["Be", "1a", 0.8032, 0.7953, 0.6339], ["Be", "1a", 0.8116, 0.2641, 0.302], ["Be", "1a", 0.8241, 0.706, 0.8007], ["Be", "1a", 0.8313, 0.1758, 0.1346], ["Be", "1a", 0.8325, 0.1986, 0.643], ["Be", "1a", 0.8495, 0.6652, 0.3087], ["B", "1a", 0.0581, 0.2491, 0.7201], ["B", "1a", 0.0668, 0.736, 0.7201], ["B", "1a", 0.0751, 0.2052, 0.2217], ["B", "1a", 0.0776, 0.719, 0.2201], ["B", "1a", 0.2983, 0.2576, 0.9704], ["B", "1a", 0.3018, 0.4925, 0.0885], ["B", "1a", 0.3069, 0.7564, 0.9718], ["B", "1a", 0.3118, 0.9954, 0.9335], ["B", "1a", 0.3141, 0.4692, 0.2566], ["B", "1a", 0.3169, 0.982, 0.1032], ["B", "1a", 0.3259, 0.9886, 0.6025], ["B", "1a", 0.3265, 0.2142, 0.4708], ["B", "1a", 0.3291, 0.7163, 0.4704], ["B", "1a", 0.3363, 0.9676, 0.4331], ["B", "1a", 0.3386, 0.4991, 0.7599], ["B", "1a", 0.3451, 0.4696, 0.5889], ["B", "1a", 0.56, 0.7553, 0.7199], ["B", "1a", 0.5625, 0.241, 0.722], ["B", "1a", 0.5708, 0.2164, 0.22], ["B", "1a", 0.585, 0.7037, 0.2192], ["B", "1a", 0.7959, 0.003, 0.8471], ["B", "1a", 0.8056, 0.2468, 0.9714], ["B", "1a", 0.8122, 0.749, 0.9709], ["B", "1a", 0.8126, 0.482, 0.5125], ["B", "1a", 0.8151, 0.2298, 0.4704], ["B", "1a", 0.8161, 0.9964, 0.678], ["B", "1a", 0.8167, 0.4661, 0.3471], ["B", "1a", 0.8209, 0.7303, 0.4698], ["B", "1a", 0.83, 0.973, 0.179], ["B", "1a", 0.8353, 0.499, 0.8435], ["B", "1a", 0.8389, 0.4804, 0.0116], ["B", "1a", 0.8614, 0.9582, 0.3486], ["O", "1a", 0, 0.7215, 0.1423], ["O", "1a", 0.0072, 0.1879, 0.2985], ["O", "1a", 0.0105, 0.701, 0.2976], ["O", "1a", 0.1843, 0.0297, 0.4107], ["O", "1a", 0.1979, 0.5389, 0.5634], ["O", "1a", 0.2043, 0.2634, 0.7195], ["O", "1a", 0.2068, 0.5687, 0.0318], ["O", "1a", 0.2081, 0.7584, 0.719], ["O", "1a", 0.2094, 0.0693, 0.8768], ["O", "1a", 0.2144, 0.2308, 0.2205], ["O", "1a", 0.2153, 0.273, 0.893], ["O", "1a", 0.2244, 0.2505, 0.0481], ["O", "1a", 0.2242, 0.735, 0.2226], ["O", "1a", 0.2254, 0.768, 0.8933], ["O", "1a", 0.2256, 0.7662, 0.0497], ["O", "1a", 0.2391, 0.735, 0.5465], ["O", "1a", 0.2398, 0.2351, 0.5467], ["O", "1a", 0.2416, 0.4859, 0.1728], ["O", "1a", 0.2447, 0.2201, 0.3927], ["O", "1a", 0.2468, 0.9201, 0.6258], ["O", "1a", 0.2545, 0.4376, 0.7924], ["O", "1a", 0.2555, 0.9848, 0.0178], ["O", "1a", 0.2571, 0.7049, 0.3931], ["O", "1a", 0.285, 0.3937, 0.311], ["O", "1a", 0.2996, 0.9064, 0.1613], ["O", "1a", 0.3532, 0.0625, 0.658], ["O", "1a", 0.3751, 0.5769, 0.8082], ["O", "1a", 0.3909, 0.0552, 0.1254], ["O", "1a", 0.3922, 0.9803, 0.5174], ["O", "1a", 0.4007, 0.4792, 0.6742], ["O", "1a", 0.4037, 0.5311, 0.2819], ["O", "1a", 0.4402, 0.8964, 0.3763], ["O", "1a", 0.4438, 0.3934, 0.5339], ["O", "1a", 0.452, 0.4222, 0.0659], ["O", "1a", 0.46, 0.2443, 0.972], ["O", "1a", 0.4625, 0.9301, 0.9092], ["O", "1a", 0.4704, 0.7326, 0.9692], ["O", "1a", 0.4804, 0.7574, 0.7976], ["O", "1a", 0.4844, 0.235, 0.7996], ["O", "1a", 0.4855, 0.713, 0.4713], ["O", "1a", 0.4882, 0.2256, 0.1429], ["O", "1a", 0.4914, 0.1917, 0.4707], ["O", "1a", 0.4961, 0.2211, 0.645], ["O", "1a", 0.4957, 0.7302, 0.6441], ["O", "1a", 0.5042, 0.1928, 0.2956], ["O", "1a", 0.5056, 0.7025, 0.1416], ["O", "1a", 0.51, 0.7018, 0.2974], ["O", "1a", 0.6881, 0.5491, 0.0326], ["O", "1a", 0.69, 0.071, 0.9044], ["O", "1a", 0.7025, 0.2645, 0.7218], ["O", "1a", 0.7059, 0.7716, 0.7191], ["O", "1a", 0.7174, 0.2304, 0.22], ["O", "1a", 0.7169, 0.267, 0.8955], ["O", "1a", 0.72, 0.0286, 0.382], ["O", "1a", 0.722, 0.5607, 0.5693], ["O", "1a", 0.7288, 0.2491, 0.05], ["O", "1a", 0.7309, 0.7604, 0.5451], ["O", "1a", 0.7321, 0.2351, 0.3921], ["O", "1a", 0.7324, 0.755, 0.8931], ["O", "1a", 0.7364, 0.2334, 0.5482], ["O", "1a", 0.7355, 0.7455, 0.0484], ["O", "1a", 0.7384, 0.7074, 0.2192], ["O", "1a", 0.7413, 0.0055, 0.7604], ["O", "1a", 0.7425, 0.7351, 0.3914], ["O", "1a", 0.745, 0.9058, 0.1601], ["O", "1a", 0.7489, 0.4701, 0.4306], ["O", "1a", 0.753, 0.4337, 0.8154], ["O", "1a", 0.7941, 0.3926, 0.2882], ["O", "1a", 0.806, 0.9188, 0.6212], ["O", "1a", 0.8453, 0.0487, 0.1197], ["O", "1a", 0.8631, 0.5754, 0.7892], ["O", "1a", 0.8957, 0.0671, 0.6572], ["O", "1a", 0.9011, 0.4884, 0.9285], ["O", "1a", 0.9014, 0.5335, 0.3259], ["O", "1a", 0.903, 0.9671, 0.2608], ["O", "1a", 0.9279, 0.4038, 0.0701], ["O", "1a", 0.9465, 0.9344, 0.8699], ["O", "1a", 0.9655, 0.4145, 0.534], ["O", "1a", 0.9684, 0.7486, 0.9699], ["O", "1a", 0.9691, 0.2234, 0.9701], ["O", "1a", 0.9747, 0.2181, 0.4702], ["O", "1a", 0.9746, 0.883, 0.3982], ["O", "1a", 0.9812, 0.247, 0.6426], ["O", "1a", 0.9853, 0.236, 0.7972], ["O", "1a", 0.9874, 0.6957, 0.471], ["O", "1a", 0.9923, 0.7348, 0.799], ["O", "1a", 0.9978, 0.714, 0.645], ["O", "1a", 0.9995, 0.2037, 0.1427]]}}, "measured": ["The calculation began from the structure of COD 4121298 (Journal of the American Chemical Society, 2013, doi:10.1021/ja410543w)."], "notes_on_the_results": {"notes": ["Relaxed Na₂Be₄(B₂O₅)(BO₃)₂: space group P1, 168 atoms in the primitive cell, 9.76 Å³ per atom, 2.44 g/cm³", "Neighbours: Na1 has 7 O (3 at 2.24 to 2.28 and 4 at 2.74 to 3.11 Å) and 2 Be at 3.01 and 3.05 Å [4 more O at 3.30 to 3.39 Å]. Na2 has 7 O at 2.35 to 3.10 Å and 1 Be at 2.97 Å [2 more O at 3.41 Å]. Na3 has 6 O (3 at 2.26 to 2.30 and 3 at 2.69 to 2.82 Å) [1 more O at 3.29 Å]. Na4 and Na13 have 6 O at 2.30 to 3.01 Å [more O from 3.11 Å]. Na5 has 7 O (3 at 2.24 to 2.32 and 4 at 2.66 to 2.89 Å) [2 more O at 3.28 to 3.32 Å]. Na6 has 7 O (4 at 2.33 to 2.54 and 3 at 2.90 to 2.98 Å) [2 more O at 3.32 to 3.39 Å]. Na7 has 5 O at 2.33 to 2.68 Å [2 more O at 3.11 to 3.16 Å]. Na8 has 6 O at 2.27 to 2.60 Å [1 more O at 3.06 Å]. Na9 has 6 O at 2.27 to 2.73 Å [2 more O at 3.24 to 3.30 Å]. Na10 has 7 O at 2.33 to 3.06 Å [1 more O at 3.36 Å]. Na11 has 6 O (3 at 2.32 to 2.38 and 3 at 2.78 to 2.87 Å) [2 more O at 3.37 Å]. Na12 has 5 O at 2.26 to 2.68 Å [1 more O at 2.85 Å]. Na14 has 7 O (3 at 2.24 to 2.25 and 4 at 2.66 to 3.11 Å) and 1 Be at 2.99 Å [1 more O at 3.29 Å]. Na15 has 5 O (3 at 2.21 to 2.24 and 2 at 2.63 to 2.66 Å) [1 more O at 3.06 Å]. Na16 has 8 O (3 at 2.36 to 2.38 and 5 at 2.72 to 3.00 Å) [1 more O at 3.49 Å]. Be1 to Be32 have 4 O at 1.58 to 1.71 Å [BeO₄ tetrahedron, angles 104 to 118°]. B1 to B32 have 3 O at 1.36 to 1.42 Å. O1 to O3, O11, O12, O14, O17, O19, O23, O38, O40, O41, O43, O47, O51, O59 to O62, O64, O81, O83 and O88 have 1 B at 1.37 to 1.39 Å and 2 Be at 1.63 to 1.69 Å. O4, O21, O25, O31, O32, O36, O54, O55, O67 to O70 and O76 have 1 B at 1.36 to 1.37 Å, 1 Be at 1.60 to 1.62 Å and 2 Na (1 at 2.23 to 2.36 and 1 at 2.59 to 2.87 Å). O5, O9, O20, O28, O34, O48, O65, O72, O74, O77, O78 and O82 have 1 B at 1.36 to 1.38 Å, 1 Be at 1.58 to 1.62 Å and 2 Na at 2.28 to 2.58 Å. O6, O8, O15, O16, O35, O37, O45, O46, O50, O52, O53, O56 and O84 have 1 B at 1.37 to 1.39 Å, 2 Be at 1.63 to 1.69 Å and 1 Na at 2.78 to 3.11 Å. O7 and O26 have 1 B at 1.36 Å, 1 Be at 1.61 Å and 2 Na (1 at 2.25 to 2.27 and 1 at 2.98 to 3.06 Å). O10, O13, O39, O42, O44, O57, O58, O79, O80 and O85 to O87 have 1 B at 1.38 to 1.40 Å, 2 Be at 1.64 to 1.71 Å and 1 Na at 2.52 to 2.74 Å. O18, O22, O29, O30, O63, O66, O73 and O75 have 2 B at 1.41 to 1.42 Å (129 to 138° apart) and 1 Na at 2.21 to 2.34 Å. O24, O27, O49 and O71 have 1 B at 1.37 to 1.38 Å, 1 Be at 1.61 to 1.62 Å and 3 Na (1 at 2.30 to 2.36 and 2 at 2.68 to 2.97 Å). O33 has 1 B at 1.36 Å, 1 Be at 1.59 Å and 1 Na at 2.26 Å. The shortest Be–Be distance is 2.76 Å, Na–B 2.76 Å, Na–Be 2.92 Å and Na–Na 3.35 Å.", "DFT ends in this structure both from the starting structure and from a learned potential's guess.", "Formation energy: −2.649 eV per atom, from bcc Na (space group Im-3m), hcp Be (space group P6_3/mmc), α-rhombohedral B (space group R-3m) and O₂ molecules.", "Magnetism: no moments survive from a start with parallel spins.", "Band gap (rVV10): 4.66 eV, direct, at Γ."]}, "run_times": {"this_calculation": ["The learned potential PET-MAD, first guess at the structure, which DFT may not use (168 atoms): 5.6 min on 4 vCPUs (AMD EPYC).", "VASP, rVV10 single point, 3 runs (168 atoms): from 31 min (4 k-points, spin-polarised, light settings) to 46 min (12 k-points) on 32 vCPUs (AMD EPYC), summing to 1.8 h.", "The learned potential PET-OMat, finite-difference Hessian to precondition DFT's relaxation, 2 runs (168 atoms): 4.9 to 7.0 min each on 4 vCPUs.", "VASP, rVV10 relaxation, 2 runs (168 atoms, 4 k-points): 2.0 h (5 steps) and 2.4 h (6 steps) on 32 vCPUs (AMD EPYC).", "VASP, rVV10 single point with band energies (168 atoms, 8 k-points, bands at 59 k-points): 4.5 h on 32 vCPUs (AMD EPYC).", "Together these used 345 vCPU-hours."]}}